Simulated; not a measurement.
{"formula": "MoIr3", "space_group": "P6_3/mmc", "property": "barrier to an atom's migration", "of": {"atom": "Ir", "mechanism": "vacancy", "path": "the easiest"}, "method": {"name": "r²SCAN in a supercell, on paths from nudged elastic bands in the learned potential PET-MAD", "program": "The DFT code, with UPET 0.3.1 and ASE 3.30 for the paths", "known_error": ""}, "notes": ["The barrier is the least energy, above the lowest form of one isolated vacancy, at which the hops that were found join into an endless path. The energy to make the vacancy, its binding to other defects, and zero-point motion are left out.", "The supercell has 48 atoms and repeats every 8.8 Å, with the crystal's lattice held. The vacancy is neutral, since the crystal is a metal.", "The potential's own figures and the size corrections come from structures that the learned potential PET-MAD relaxed and DFT didn't. The potential was trained on r²SCAN.", "Only hops between Ir's own sites were tried, though in an alloy a path through another element's may be lower.", "Each energy has its own size correction, for the strain between the defect and its periodic copies, which the potential finds in a cell of 288 atoms.", "Fixed settings of the search for hops, unless a run says otherwise: BFGS relaxes the defect's forms to 0.015 eV/Å or for 150 steps, whichever comes first. Each hop is first relaxed halfway along, in up to 5 of the roomiest ways past the atoms in between. Only hops that may bear on a barrier, and a few more, get a band, by one of those ways. Another way gets one only if its middle lies below that band's top, so a lower way can be missed. A band starts with 5 to 9 images between its ends, and has springs of 1 eV/Å² and the improved tangent. FIRE moves it to 0.3 eV/Å or for 25 steps, and then, with its top image climbing and looser limits for the others, to 0.04 eV/Å or for 80 steps. A band that passes a resting place is split there. A top image that hasn't settled is then moved on its own, by BFGS. A hop is given up if its ends relax to other places, if over 0.12 eV/Å is left on its top image, or if an atom jumps over 2.2 Å between images. In a larger cell BFGS relaxes each form and saddle to 0.01 eV/Å or for 110 steps, with a saddle kept from moving along its unstable mode, or along its band if none is found. It counts as lost there if its fastest atom's distance to one of its 4 nearest neighbours changes by over 0.3 Å. Any band still running 120 minutes into the search is stopped, and so is any relaxation at 180 minutes.", "Fixed settings of the denser bands in PET-MAD: up to 12 hops that still have no saddle, and may decide the easiest path or the barrier that was asked for, get such bands from two starts, and keep the lower. Those have 7 to 35 images between their ends, whatever number the run has set, and springs of 5 eV/Å². FIRE moves them whole for up to 250 steps, and only then do their top images climb, by BFGS. They are given up 220 minutes into the search, and in this potential the search's other two limits on time are 180 minutes longer than usual.", "Fixed settings of DFT's correction of a hop: it takes up to 10 quasi-Newton steps, which start from the potential's force constants and move no atom over 0.2 Å. They end once the next is predicted to change the energy by under 0.02 eV, or 0.06 after the last that is allowed, and that change is added. A saddle whose first forces reach 0.15 eV/Å (rms) is also tested by a step off it, if any step is left.", "The values leave out spin–orbit coupling."], "values": {"barrier_eV": 3.13, "path_crosses_the_crystal": "in the ab plane", "hops_calculated_in_DFT": [{"between": "two Ir sites", "length_Å": 2.76, "direction": "along a", "saddle_above_the_lowest_form_eV": 2.63}, {"between": "two Ir sites", "length_Å": 2.75, "direction": "along a", "saddle_above_the_lowest_form_eV": 3.13}, {"between": "two Ir sites", "length_Å": 2.71, "saddle_above_the_lowest_form_eV": 3.29}], "neighbours_of_the_moving_atom": {"at_the_limiting_saddle": "1 Mo at 2.41 Å and 3 Ir at 2.49 to 2.52 Å", "nearest_other_atom_there": "Ir at 2.91 Å", "nearest_Mo_there_had_they_not_moved": "2.48 Å", "nearest_Mo_when_it_is_on_its_lattice_site": "4 at 2.71 to 2.75 Å"}, "size_correction_in_the_barrier_eV": 0.0, "by_the_learned_potential_alone": {"barrier_eV": 2.61, "energies_along_the_limiting_hop_without_size_correction_eV": [0.0, 0.72, 2.04, 2.61, 2.11, 0.77, 0.02], "limiting_hop_bows_by_Å": 0.1}}, "structure": {"cell": {"a": 5.502, "c": 4.387}, "sites": [["Mo", "2c", "1/3", "2/3", 0.25], ["Ir", "6h", 0.8336, 0.6672, 0.25]], "relaxed_in": "r²SCAN", "starting_structure": "a measured one from the Crystallography Open Database"}, "ground_state": {"method": "r²SCAN", "program": "dft", "energy_above_hull_meV_per_atom": 0, "magnetic_order": "none"}, "notes_on_the_results": {"notes": ["On the potential's vacancy and saddle, r²SCAN found forces of 0.19 eV/Å (rms). Relaxing them in r²SCAN moved atoms by up to 0.05 Å. That took 1 step for the vacancy and 1 step for the saddle.", "Joining hops into one network in all three directions takes 3.29 eV, by a calculation that rests partly on structures which only the potential relaxed.", "In the supercell the potential has 2.61 eV for the saddle that limits its own easiest path, and on the same structures, with no atom moved, a second potential, PET-OMat, has 3.29 eV.", "The search follows a limited number of forms and hops, and can miss a lower path. Of 5 candidate hops, 3 were followed to a saddle. The search dropped 2 of the 5 beforehand, for lying over about 5 eV halfway or for sliding to another resting place."]}, "run_times": {"this_property": ["The learned potential PET-MAD, relaxations and nudged elastic bands for a vacancy's hops, then single points of the smaller cell in PET-OMat (47 atoms, at least 3 paths, minima and saddles relaxed again with 287 atoms): 2.1 min on 16 vCPUs (AMD EPYC).", "The learned potential PET-MAD, finite-difference Hessian to precondition DFT's steps, 4 runs (47 atoms): 27 to 50 s each on 4 vCPUs, summing to 2.8 min.", "r²SCAN single point, 11 runs (47 atoms, 5×5×5 k-mesh): 72 s to 3.1 min each on 16 vCPUs (AMD EPYC), summing to 20 min.", "Together these used 6.1 vCPU-hours."]}}